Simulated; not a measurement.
{"material": "amorphous Si₆₃Ti₁₉Ba₁₈ oxide", "family": "silicate glasses and oxynitrides", "design": {"base": "Si", "second": "Ba", "second_percent": 18, "third": "Ti", "third_percent": 19, "fourth": null, "fourth_percent": 0, "nitrogen": 0}, "nominal_atomic_percent": {"Ba": 6.38, "O": 64.54, "Si": 22.34, "Ti": 6.74}, "method": "One cell of this glass, which learned potentials quenched from the melt and DFT then relaxed. One cell's values scatter about the glass's. Springs kept the hot anions from pairing. So fast a quench leaves more disorder than a real glass has, and the composition may really crystallise or unmix. VASP then calculated the cells in r²SCAN+rVV10 at one k-point, without spin. A cell counts as relaxed if no force is over 0.15 eV/Å. A learned potential proposes how the ions follow a strain or a field, and directions in which it slides are pinned. That can leave one cell's modulus a fifth too high. The moduli are Voigt's averages, an upper bound. Neighbours are counted within 1.32 times the cation's usual distance to its three nearest anions, and their means are over the cations. The mean bond length averages each kind of bond's median. The formation energy is from the elements' crystals and molecules, whose runs had their own cutoff and k-meshes, with no correction. The electrons' responses are plain r²SCAN's. The spectrum is of independent electrons on a finer mesh, with the empty bands raised by HSE06's shift. Tauc's line is fitted where α is 30,000 to 200,000 per cm, and no gap is given where it ends well below the cells' lowest transitions. The index is at 633 nm, from ε∞ in a finite field, with that spectrum's dispersion.", "check_against_measurements": {"summary": "Against measurements on dense films and bulk glasses of oxides and oxynitrides, this method's mean error, and its root-mean-square error in a change, were: density 1% low and 5% (45 cases); Young's modulus 18% low and 21% (29 cases); index 1% high and 3% (34 cases); dielectric constant κ 3% low and 37% (76 cases); Tauc gap 13% low and 23% (31 cases, and 1 with no value). Over amorphous materials of all sorts, they were 1% high and 2% for 50 bond lengths, and 1% high and 13% for 53 coordination numbers. No formation energy or thermal conductivity was compared.", "properties": {"density": {"bar": "met", "least_change_taken_as_resolved": "12%"}, "Young's modulus": {"bar": "missed, with an error in a change of 21% (23% among films), against a bar of 11% and 64% for predicting no change", "least_change_taken_as_resolved": "26%"}, "refractive index": {"bar": "missed, with an error in a change of 4.1% among films, against a bar of 3.5% and 19% for predicting no change", "least_change_taken_as_resolved": "7%"}, "dielectric constant κ": {"bar": "missed, with an error in a change of 37% (45% among films), against a bar of 15% and 90% for predicting no change", "least_change_taken_as_resolved": "57%"}, "Tauc gap": {"bar": "missed, with an error in a change of 23%, against a bar of 9% and 39% for predicting no change", "least_change_taken_as_resolved": "26%"}, "mean bond length": {"bar": "missed, with an error in a change of 2.7% among films, against a bar of 2% and 22% for predicting no change", "least_change_taken_as_resolved": "4%"}, "mean coordination number": {"bar": "missed, with an error in a change of 13% (15% among films), against a bar of 10% and 69% for predicting no change", "least_change_taken_as_resolved": "17%"}}}, "atoms_in_the_cell": {"Ba": 6, "O": 64, "Si": 22, "Ti": 7}, "density_g_per_cm3": 3.171, "youngs_modulus_gpa": 55.045, "mean_coordination": 4.771, "mean_bond_length_angstrom": 2.02, "formation_energy_ev_per_atom": -3.118, "static_dielectric_constant": 9.059, "refractive_index": 1.67, "tauc_gap_ev": 4.452, "bulk_modulus_gpa": 38.646, "shear_modulus_gpa": 21.798, "electronic_dielectric_constant": 2.724, "hse06_gap_between_levels_at_gamma_ev": 4.32, "failures": [], "structure_from_the_learned_potential": {"cubic_cell_side_angstrom": 11.396, "positions_angstrom": {"Ba": [[5.864, 3.973, 0.069], [7.857, 11.282, 10.856], [5.349, 1.339, 7.7], [9.975, 7.171, 7.061], [8.049, 4.445, 4.564], [9.623, 3.241, 9.263]], "O": [[3.697, 8.389, 11.199], [6.891, 3.339, 8.938], [3.421, 7.32, 8.683], [10.895, 5.011, 7.859], [6.39, 8.969, 5.882], [2.228, 9.448, 8.039], [10.391, 3.218, 5.947], [7.43, 5.817, 9.442], [7.97, 7.846, 3.301], [10.127, 2.267, 0.042], [1.693, 11.17, 6.249], [7.997, 4.914, 6.987], [5.734, 7.751, 9.819], [6.074, 2.817, 3.253], [2.299, 11.319, 3.665], [1.319, 1.823, 10.542], [5.143, 3.585, 5.611], [9.371, 9.862, 7.417], [10.618, 8.298, 3.55], [9.201, 9.075, 1.411], [1.258, 4.598, 5.896], [2.031, 4.312, 9.689], [4.04, 5.839, 10.639], [9.068, 10.235, 3.901], [6.431, 1.573, 0.915], [3.598, 10.006, 1.882], [10.342, 7.029, 11.28], [3.353, 1.576, 5.328], [0.203, 10.975, 8.458], [6.377, 5.982, 1.813], [1.53, 6.277, 11.25], [10.371, 9.6, 10.596], [6.627, 10.639, 8.401], [9.287, 1.492, 4.341], [2.023, 10.585, 10.732], [5.191, 7.582, 3.962], [0.029, 5.997, 1.975], [5.453, 5.21, 7.722], [3.86, 8.351, 6.235], [10.2, 5.842, 4.716], [3.585, 5.616, 5.962], [2.703, 0.642, 8.528], [7.556, 0.009, 5.815], [1.618, 7.14, 6.833], [7.669, 8.009, 7.986], [10.397, 0.62, 6.474], [3.17, 1.519, 1.078], [4.689, 10.891, 11.074], [4.498, 10.062, 4.416], [0.811, 2.726, 7.763], [8.118, 8.195, 10.588], [3.502, 3.405, 7.616], [0.116, 0.24, 0.978], [5.871, 8.936, 1.244], [7.292, 0.415, 3.121], [0.889, 2.725, 1.584], [3.002, 4.161, 0.773], [0.76, 8.488, 1.042], [1.677, 6.62, 4.297], [3.958, 2.163, 9.964], [9.217, 0.728, 8.867], [0.639, 1.62, 4.687], [3.102, 3.229, 3.123], [4.727, 0.822, 3.071]], "Si": [[10.557, 1.714, 5.351], [2.04, 5.992, 5.72], [2.486, 2.874, 1.644], [0.163, 3.959, 6.889], [9.53, 8.428, 11.331], [3.772, 10.844, 3.227], [6.203, 1.385, 2.457], [4.37, 4.471, 6.779], [7.253, 7.454, 9.41], [2.813, 8.104, 7.421], [0.191, 1.79, 0.398], [1.966, 0.752, 5.016], [0.363, 6.949, 0.719], [4.211, 7.366, 10.07], [8.276, 0.16, 4.389], [1.694, 10.956, 7.86], [2.588, 5.127, 10.933], [6.965, 4.775, 8.192], [10.097, 11.249, 7.874], [5.01, 8.69, 5.138], [9.198, 8.87, 3.052], [4.506, 9.557, 0.603]], "Ti": [[3.215, 0.714, 10.802], [4.39, 2.611, 4.191], [11.335, 6.63, 3.673], [0.559, 10.105, 0.142], [7.464, 9.843, 7.128], [6.318, 7.555, 2.483], [2.293, 2.674, 8.921]]}}, "structure_relaxed_by_dft": {"cubic_cell_side_angstrom": 11.361, "positions_angstrom": {"Ba": [[5.831, 3.97, 0.058], [7.735, 11.202, 10.82], [5.398, 1.335, 7.673], [9.952, 7.115, 7.005], [8.026, 4.379, 4.554], [9.564, 3.226, 9.25]], "O": [[3.674, 8.372, 11.156], [6.852, 3.32, 8.91], [3.416, 7.311, 8.634], [10.882, 4.979, 7.859], [6.363, 8.882, 5.855], [2.152, 9.408, 8.018], [10.338, 3.206, 5.948], [7.393, 5.796, 9.455], [7.928, 7.805, 3.297], [10.116, 2.277, 0.06], [1.679, 11.163, 6.25], [8.005, 4.901, 7.0], [5.724, 7.771, 9.774], [6.073, 2.81, 3.259], [2.281, 11.276, 3.664], [1.347, 1.829, 10.525], [5.194, 3.574, 5.615], [9.332, 9.816, 7.416], [10.583, 8.243, 3.522], [9.159, 9.071, 1.414], [1.257, 4.552, 5.868], [2.055, 4.299, 9.62], [4.052, 5.834, 10.582], [9.03, 10.186, 3.923], [6.408, 1.575, 0.908], [3.591, 10.001, 1.867], [10.308, 7.028, 11.24], [3.322, 1.611, 5.298], [0.176, 10.999, 8.462], [6.338, 5.912, 1.836], [1.527, 6.29, 11.137], [10.361, 9.613, 10.577], [6.573, 10.54, 8.38], [9.209, 1.49, 4.335], [2.046, 10.564, 10.685], [5.122, 7.532, 3.938], [0.076, 5.942, 1.922], [5.449, 5.23, 7.704], [3.804, 8.356, 6.197], [10.197, 5.782, 4.672], [3.589, 5.587, 5.928], [2.706, 0.636, 8.53], [7.494, 0.001, 5.822], [1.597, 7.086, 6.806], [7.659, 7.944, 7.944], [10.321, 0.604, 6.452], [3.202, 1.557, 1.084], [4.719, 10.856, 11.038], [4.521, 10.046, 4.393], [0.824, 2.675, 7.723], [8.102, 8.202, 10.543], [3.518, 3.387, 7.584], [0.168, 0.254, 1.013], [5.858, 8.882, 1.237], [7.224, 0.371, 3.121], [0.906, 2.741, 1.604], [2.994, 4.19, 0.755], [0.779, 8.465, 1.049], [1.694, 6.587, 4.262], [3.98, 2.157, 9.93], [9.123, 0.729, 8.846], [0.605, 1.617, 4.664], [3.113, 3.291, 3.124], [4.691, 0.854, 3.073]], "Si": [[10.492, 1.707, 5.337], [2.037, 5.948, 5.687], [2.501, 2.91, 1.644], [0.168, 3.924, 6.877], [9.511, 8.438, 11.299], [3.761, 10.826, 3.223], [6.176, 1.383, 2.454], [4.386, 4.462, 6.761], [7.237, 7.435, 9.385], [2.768, 8.083, 7.388], [0.218, 1.801, 0.415], [1.94, 0.764, 5.002], [0.379, 6.935, 0.689], [4.205, 7.363, 10.019], [8.217, 0.143, 4.39], [1.667, 10.937, 7.86], [2.591, 5.133, 10.861], [6.95, 4.768, 8.185], [10.029, 11.221, 7.866], [4.973, 8.649, 5.108], [9.158, 8.831, 3.05], [4.501, 9.524, 0.599]], "Ti": [[3.237, 0.726, 10.782], [4.384, 2.642, 4.19], [11.323, 6.582, 3.626], [0.592, 10.095, 0.16], [7.426, 9.764, 7.105], [6.273, 7.495, 2.484], [2.304, 2.654, 8.875]]}}, "run_times": ["melt and quench on the learned potential PET-MAD-S 1.6 (with VASP's single points, to correct its pressure), 6 runs (98 to 101 atoms): 5,660 to 8,773 s each on 4 vCPUs (AMD EPYC).", "r²SCAN+rVV10 relaxation in VASP, 6 runs (98 to 101 atoms): 350 to 4,278 s each on 16 vCPUs (AMD EPYC, Intel Xeon).", "r²SCAN response to a field in VASP, 4 runs (98 to 99 atoms): 1,610 to 4,553 s each on 16 vCPUs (AMD EPYC).", "r²SCAN response to a field in VASP (again, by damped steps, as the Born charges had missed their sum rule), 2 runs (99 atoms): 2,405 to 3,394 s each on 16 vCPUs (AMD EPYC).", "r²SCAN+rVV10 force constants in VASP, 4 runs (98 to 99 atoms): 550 to 1,632 s each on 16 vCPUs (AMD EPYC, Intel Xeon).", "r²SCAN+rVV10 elastic constants in VASP, 6 runs (98 to 101 atoms): 1,062 to 1,718 s each on 16 vCPUs (AMD EPYC, Intel Xeon).", "HSE06 levels in VASP, 4 runs (98 to 99 atoms): 244 to 521 s each on 16 vCPUs (AMD EPYC, Intel Xeon).", "r²SCAN optical spectrum in VASP, 4 runs (98 to 99 atoms): 747 to 1,899 s each on 16 vCPUs (AMD EPYC, Intel Xeon)."]}